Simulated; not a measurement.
{"formula": "MnAgZn2", "space_group": "P4/mmm", "property": "relaxed structure and formation energy", "method": {"name": "r²SCAN", "program": "dft", "known_error": "On magnetic metals in our tests, it missed measured formation enthalpies by 0.08 eV per atom and volumes by 2% on average. Its competing phases and elements may have used any of our builds. Put on one zero, their energies agreed within 0.13 meV per atom in nine of ten, but about one magnetic run in fifty ended in another state."}, "notes": ["A learned potential took the relaxation's first steps, and DFT finished it. No distortion of lower symmetry was looked for, except any that an order of spins or orbitals brings, so the crystal may be unstable against one.", "The hull is built from a list of measured and predicted phases of these elements, in the same method. Most of those were relaxed by a learned potential and then loosely by DFT, which in a few left the potential's cell as it was.", "In our tests the cohesive energies of 22 transition metals missed by 0.4 eV per atom on average, and a compound carries its elements' errors in proportion.", "The states at the Fermi level are averaged over about 0.1 eV.", "The formation energy is relative to antiferromagnetic δ-Mn (lower in r²SCAN than its usual form), fcc Ag and hcp Zn.", "Our list of phases has no other structure of this formula, so none was compared.", "r²SCAN can give a metal moments that are too large, or that the real one lacks, and can choose the wrong order."], "structure": {"cell": {"a": 2.85, "c": 7.378}, "sites": [["Mn", "1a", 0, 0, 0], ["Ag", "1b", 0, 0, 0.5], ["Zn", "2h", 0.5, 0.5, 0.2428]], "relaxed_in": "r²SCAN", "before_relaxation": {"source": "a calculated one from the Alexandria database", "space_group": "P4/mmm", "cell": {"a": 2.807, "c": 7.535}, "sites": [["Mn", "1a", 0, 0, 0], ["Ag", "1b", 0, 0, 0.5], ["Zn", "2h", 0.5, 0.5, 0.2306]]}}, "values": {"formation_energy_eV_per_atom": -0.056, "energy_above_hull_meV_per_atom": 25, "cohesive_energy_eV_per_atom": 2.32, "band_gap_eV": 0.0, "states_at_fermi_level_per_eV_per_atom": 0.36, "unenhanced_sommerfeld_coefficient_mJ_per_K2_per_mol_of_atoms": 0.85, "density_g_per_cm3": 8.14, "volume_Å3_per_atom": 14.98, "magnetic_order": "antiferromagnetic", "kind_of_order_is_decided_in_this_method": true, "net_moment_μB_per_formula_unit": 0.0, "dimensions_of_bonding": 3, "is_polar": false, "nearest_neighbours_Å": {"Mn–Zn": 2.7, "Ag–Zn": 2.77}, "neighbours": {"Mn": "8 Zn at 2.70 Å and 4 Mn at 2.85 Å [cuboctahedron]", "Ag": "8 Zn at 2.77 Å and 4 Ag at 2.85 Å [cuboctahedron]", "Zn": "4 Mn at 2.70 Å, 4 Ag at 2.77 Å and 4 Zn at 2.85 Å [cuboctahedron]"}, "shortest_distances_of_other_pairs_Å": {"Mn–Ag": 3.69}, "lowest_mixture_of_other_formulas": [{"formula": "Ag2Zn", "space_group": "P-62m", "share_of_atoms": 0.375, "formation_energy_eV_per_atom": -0.038, "structure_is_from": "Alexandria"}, {"formula": "MnZn2", "space_group": "P6_3/mmc", "share_of_atoms": 0.375, "formation_energy_eV_per_atom": -0.105, "structure_is_by_analogy": true}, {"formula": "MnZn", "space_group": "Pm-3m", "share_of_atoms": 0.25, "formation_energy_eV_per_atom": -0.111, "structure_is_from": "the Materials Project"}], "energy_above_that_mixture_meV_per_atom": 25}, "run_times": {"relaxation_and_ground_state": ["The learned potential PET-OMat, first guess at the structure, which DFT may not use (4 atoms): 9 s on 4 vCPUs (Intel Xeon).", "r²SCAN single point, 12 runs (spin-polarised): from 5 s (4 atoms, 600 k-points, light settings) to 29 s (16 atoms, 162 k-points, light settings) on 4 vCPUs, summing to 2.3 min.", "r²SCAN single point, 5 runs (spin-polarised): from 9 s (8 atoms, 728 k-points) to 66 s (16 atoms, 1,156 k-points) on 16 vCPUs, summing to 2.2 min.", "r²SCAN relaxation (4 atoms, 845 k-points, spin-polarised, 7 steps): 25 s on 4 vCPUs (AMD EPYC).", "r²SCAN relaxation, 7 runs (spin-polarised): from 11 s (8 atoms, 350 k-points, 5 steps) to 84 s (16 atoms, 1,156 k-points, 6 steps) on 16 vCPUs (AMD EPYC), summing to 3.5 min.", "r²SCAN single point with band energies (8 atoms, 2,312 k-points, bands at 198 k-points, spin-polarised): 26 s on 16 vCPUs (AMD EPYC).", "Together these used 1.8 vCPU-hours."]}}